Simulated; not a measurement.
{"series": "Knocking atoms off bare TiN(100), then modified (added O: 2 in the cell, or 2.8 per nm²), along the normal", "what_changes": "the kicked atoms", "about": "These values are gathered from the members' own records, and the series may have further members that aren't given here. A pair of members is compared in the methods that have both. The methods disagree on it if two put it in opposite orders, each by more than any stated margin, and it's otherwise too close to tell if one is within that margin. Signs are counted likewise. A percentage is null where the mean size is within the margin. Agreement between methods doesn't show that they're right.", "quantities": [{"quantity": "the least kick that takes it off, in eV", "methods_and_checks": ["Molecular dynamics in r²SCAN in VASP, on few k-points, with each threshold found to within 3%. Where surfaces are compared, each has one site, chosen for its few bonds to the host, and beside a foreign atom if any is. It needn't be the easiest site. A group's atoms all get the same velocity, and the threshold for a recoil of just one of them could be quite different. A sample was searched again in other functionals. Three thresholds in r²SCAN were checked against electron-beam damage. A threshold's largest part is the energy to free an atom, which was checked by 24 elements' cohesive energies, without zero-point or spin–orbit terms. In r²SCAN those are a mean of 0.36 eV (6%) off, and the differences between elements 0.51 eV (25%), of which 94% have the right sign. The three thresholds meet the marks that were set beforehand, and those differences miss theirs, of 20%. Neither check has a surface of this sort, so it's unchecked."], "members": [{"member": "O from atom 64, with 1 bond to Ti", "r²SCAN": 7.93}, {"member": "TiO from atom 48, with 5 bonds to N", "r²SCAN": 7.29}]}, {"quantity": "the frozen removal energy, in eV", "methods_and_checks": ["In VASP, on few k-points. The energy to take the kicked atoms far away with every atom frozen, theirs and the slab's, as single points on the r²SCAN structure. The slab and the free atoms are each neutral, and each the lowest that a few starting spins led to. The other methods start from r²SCAN's electronic states, and only rVV10 has long-range dispersion. Nothing relaxes, so it's more than a desorption energy. It can't be measured."], "members": [{"member": "O from atom 64, with 1 bond to Ti", "r²SCAN": 7.13, "r²SCAN+rVV10": 7.17, "PBEsol": 7.71, "RPBE": 7.02}, {"member": "TiO from atom 48, with 5 bonds to N", "r²SCAN": 7.42, "r²SCAN+rVV10": 7.74, "PBEsol": 7.95, "RPBE": 6.48}], "agreement": {"margin": 0.1, "all methods": {"on_each_member's_sign": {"agree": 2, "disagree": 0}, "on_each_pair's_order": {"agree": 0, "disagree": 1}}, "r²SCAN+rVV10 against r²SCAN": {"on_each_member's_sign": {"agree": 2, "disagree": 0}, "on_each_pair's_order": {"agree": 1, "disagree": 0}, "mean_difference": 0.18, "mean_absolute_difference_as_percent_of_the_mean_size": 2.5, "mean_absolute_difference_in_changes_between_members_as_percent_of_their_mean_size": 96.6}, "PBEsol against r²SCAN": {"on_each_member's_sign": {"agree": 2, "disagree": 0}, "on_each_pair's_order": {"agree": 1, "disagree": 0}, "mean_difference": 0.555, "mean_absolute_difference_as_percent_of_the_mean_size": 7.6, "mean_absolute_difference_in_changes_between_members_as_percent_of_their_mean_size": 17.2}, "RPBE against r²SCAN": {"on_each_member's_sign": {"agree": 2, "disagree": 0}, "on_each_pair's_order": {"agree": 0, "disagree": 1}, "mean_difference": -0.525, "mean_absolute_difference_as_percent_of_the_mean_size": 7.2, "mean_absolute_difference_in_changes_between_members_as_percent_of_their_mean_size": 286.2}}}]}